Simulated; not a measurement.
{"formula": "NbTe2", "space_group": "P6_3/mmc", "property": "electric field gradients and quadrupole couplings", "method": {"name": "r²SCAN+rVV10", "program": "dft", "known_error": "These runs use the DFT code's usual PAW data, as the ground state did."}, "notes": ["The gradients are for atoms at rest. Vzz is the tensor's principal value of largest size. A coupling is the size of eQVzz/h, for the isotope's tabulated quadrupole moment Q (Stone, IAEA, INDC(NDS)-0833, 2021). A site's number counts its element's sites in the structure's order.", "Spin–orbit coupling is left out, which can move the gradients at and beside Te. In our tests it moved some heavy elements' by next to nothing, and Bi's in Bi₂Se₃ by over half.", "The remaining notes are on the crystal's structure and ground state.", "r²SCAN+rVV10 can give a metal moments that are too large, or that the real one lacks, and can choose the wrong order."], "caution": "Some of these results are doubtful; see the notes after them.", "structure": {"cell": {"a": 3.701, "c": 27.557}, "sites": [["Nb", "2a", 0, 0, 0], ["Nb", "2b", 0, 0, 0.25], ["Te", "4f", "1/3", "2/3", 0.0657], ["Te", "4f", "1/3", "2/3", 0.6841]], "relaxed_in": "r²SCAN+rVV10", "starting_structure": "a guess, made by putting other elements into another crystal's structure, and relaxing or resizing it with learned potentials"}, "values": {"sites": {"Nb1": {"Vzz_1e21_V_per_m2": -7.93, "asymmetry": 0.0, "Vzz_axis": "along c", "isotope": "93Nb", "quadrupole_coupling_size_MHz": 61.3, "highest_NQR_line_MHz": 10.2}, "Nb2": {"Vzz_1e21_V_per_m2": -7.45, "asymmetry": 0.0, "Vzz_axis": "along c", "isotope": "93Nb", "quadrupole_coupling_size_MHz": 57.7, "highest_NQR_line_MHz": 9.61}, "Te1": {"Vzz_1e21_V_per_m2": -13.2, "asymmetry": 0.0}, "Te2": {"Vzz_1e21_V_per_m2": -10.2, "asymmetry": 0.0}}}, "ground_state": {"method": "r²SCAN+rVV10", "program": "dft", "energy_above_hull_meV_per_atom": 16, "magnetic_order": "antiferromagnetic", "kind_of_order_is_decided_in_this_method": false}, "notes_on_the_results": {"notes": ["At Te1 and Te2, a coarser mesh of k-points may change the gradient by up to a quarter, or by 0.04 × 10²¹ V/m² where it is small.", "The gradients are those of the magnetic state, whose order, uneven filling of the orbitals or slight distortion can give a site a gradient or an asymmetry that the structure's symmetry forbids. Where it makes a site's atoms differ, the largest is given. Vzz runs from −10.2 to −9.8 at Te2. An NQR line leaves out the hyperfine field of that order, which would split it.", "The remaining notes are on the crystal's structure and ground state.", "The crystal lies 16 meV per atom above another structure of this formula, a measured one (COD 2310357) in space group C2/m.", "The magnetic order is undecided, since the lowest states are too close to rank with confidence.", "A further run with spin–orbit coupling ended with markedly other moments than the ground state's, which may or may not be the coupling's doing."]}, "run_times": {"this_property": ["r²SCAN+rVV10 single point with electric field gradients (12 atoms, 867 k-points, spin-polarised): 3.3 min on 16 vCPUs (Intel Xeon).", "r²SCAN+rVV10 single point with electric field gradients on a coarser k-mesh as a check (12 atoms, 338 k-points, spin-polarised): 9.7 min on 4 vCPUs (Intel Xeon).", "Together these used 92 vCPU-minutes."]}}